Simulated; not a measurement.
{"formula": "Y4SnC2Bi", "space_group": "P-6m2", "property": "electric field gradients and quadrupole couplings", "method": {"name": "r²SCAN", "program": "dft", "known_error": "In our tests on 74 crystals, 83 quadrupole couplings of various elements lay typically 10% from the measured ones, and within 25% four times in five, though small ones can be far off."}, "notes": ["The gradients are for atoms at rest. Vzz is the tensor's principal value of largest size. A coupling is the size of eQVzz/h, for the isotope's tabulated quadrupole moment Q (Stone, IAEA, INDC(NDS)-0833, 2021, and for Bi arXiv:2503.19488). A site's number counts its element's sites in the structure's order. The gradients are calculated with harder PAW data than usual, which can change the gradients at elements other than Bi by about a tenth.", "Spin–orbit coupling is left out, which can move the gradients at and beside Sn and Bi. In our tests it moved some heavy elements' by next to nothing, and Bi's in Bi₂Se₃ by over half."], "caution": "Some of these results are doubtful; see the notes after them.", "structure": {"cell": {"a": 3.668, "c": 15.548}, "sites": [["Y", "2g", 0, 0, 0.335], ["Y", "2h", "1/3", "2/3", 0.1641], ["Sn", "1a", 0, 0, 0], ["C", "2i", "2/3", "1/3", 0.2517], ["Bi", "1d", "1/3", "2/3", 0.5]], "relaxed_in": "r²SCAN", "starting_structure": "a calculated one from the Open Quantum Materials Database"}, "values": {"sites": {"Y1": {"Vzz_1e21_V_per_m2": 2.38, "asymmetry": 0.0}, "Y2": {"Vzz_1e21_V_per_m2": 0.89, "asymmetry": 0.0}, "Sn": {"Vzz_1e21_V_per_m2": -42.6, "asymmetry": 0.0}, "C": {"Vzz_1e21_V_per_m2": 0.47, "asymmetry": 0.0}, "Bi": {"Vzz_1e21_V_per_m2": -82.8, "asymmetry": 0.0, "Vzz_axis": "along c", "isotope": "209Bi", "quadrupole_coupling_size_MHz": 845, "highest_NQR_line_MHz": 141}}}, "ground_state": {"method": "r²SCAN", "program": "dft", "energy_above_hull_meV_per_atom": 95, "magnetic_order": "none"}, "notes_on_the_results": {"notes": ["By Löwdin's projections, Bi's p orbital along the axis of Vzz holds 1.42 electrons, and the two across it 1.08 each on average. These counts move charge from anions to cations, so they compare only between sites with like neighbours, and to about 0.03 electron. In our tests such counts followed large changes of a gradient, but not always those of about 10%.", "At Y1, Y2, Sn and C, a coarser mesh of k-points may change the gradient by up to a quarter, or by 0.04 × 10²¹ V/m² where it is small."]}, "run_times": {"this_property": ["r²SCAN single point with electric field gradients (8 atoms, 2,904 k-points, 800 eV cutoff): 65 s on 16 vCPUs (Intel Xeon).", "r²SCAN single point with electric field gradients (8 atoms, 1,156 k-points, 800 eV cutoff): 1.9 min on 4 vCPUs (Intel Xeon).", "r²SCAN single point (8 atoms, 784 k-points): 31 s on 4 vCPUs (Intel Xeon).", "Together these used 27 vCPU-minutes."]}}